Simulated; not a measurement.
{"fragment": "O", "formula": "O", "face": "RuAl(100)", "about": "Part of a network of reactions for the thermal atomic layer deposition of RuAl on itself. The slab was cut from the crystal at rev-vdW-DF2's lattice (a = 2.993 Å), and is 8.8 Å thick, with its lowest 57% of atoms held and Al outermost. In rev-vdW-DF2 it had the lowest surface energy of 8 endings of 5 low-index faces that aren't polar, each in its smallest cell, at chemical potentials midway between those of the film's equilibria with its two neighbouring solids. In rev-vdW-DF2's tests of this slab with Cl, CO and an adatom, a finer k-mesh than the energies' moved an energy of adsorption by up to 0.02 eV (0.9%), a wider cell (where the site was the same) by 0.02 eV (0.9%), and more held layers by 0.02 eV (1.2%), where the percentages are of those energies' mean size.", "method": "Plane-wave PAW DFT. rev-vdW-DF2 made the structures and vibrations, from starts that learned potentials proposed, and r²SCAN+rVV10, optB88-vdW and RPBE are single points on those structures. optB88-vdW is close kin to rev-vdW-DF2, so their agreement shows little, and RPBE has no dispersion, so it binds large fragments too weakly. A star marks what is adsorbed. Each fragment is alone in its cell on a clean face, where a film that grows is crowded and rough. Energies are electronic, with no zero-point energy unless they say so. The slab is Al48Ru36, with its lowest 48 atoms held, in a cell of 1.07 nm² by 22.5 Å, with a dipole correction. Its k-mesh is 2×2 shifted for structures and 3×3 for energies, which are extrapolated from a Gaussian smearing of 0.2 eV. Each energy had a search for lower electronic states. rev-vdW-DF2's also tested for a magnet, and the other methods have spin only where it found one. Free molecules and solids were relaxed in rev-vdW-DF2 too, in cells and meshes of their own, and each method has one cutoff for them and the slab. Atoms count as bonded within 1.22 times the sum of their covalent radii plus 0.1 Å, and hollows of different stacking aren't told apart. Wavenumbers are with the slab held still, so by the reduced mass the stretch of a bond to one of its atoms is too low, by up to about half where that atom is much the lighter.", "search": "The learned potential PET-MAD relaxed 32 starts, which were made by docking it at random sites. Another learned potential relaxed 48 more starts. DFT relaxed 2 of the proposed structures.", "known_errors": ["Against 9 binding energies of H, O and small molecules on Ru, Rh and Ir, derived from measurements, the mean absolute error was 0.33 eV (29% of the mean size) in rev-vdW-DF2, 0.49 (43%) in r²SCAN+rVV10, 0.33 (29%) in optB88-vdW and 0.29 (25%) in RPBE. In rev-vdW-DF2, all of them were too strong. RPBE's error is mostly that of NH₃ and two alkanes, which it binds too weakly or not at all. In rev-vdW-DF2, 7 differences between them of over 0.2 eV (0.61 on average) were 25% off, and 100% had the right sign. So rev-vdW-DF2 missed our pass mark (0.2 eV and 25%, with differences under 50% off and 85% right in sign). Trends between faces are barely tested. No measured case had a halogen, a precursor or a large ligand, or was on Mo or a compound.", "A random 75 early fragments were searched again, about three times as hard and from another seed. In rev-vdW-DF2 that found a state over 0.1 eV lower (3% of a mean formation energy) in 6 of them, by at most 0.8 eV. The larger ones among them had had about 50 to 65 starts on PET-MAD, where later ones have 112."], "formation_energy_eV": {"reaction": "H2O(g) → O* + H2(g)", "rev-vdW-DF2": -1.11, "r²SCAN+rVV10": -0.95, "optB88-vdW": -1.3, "RPBE": -0.82, "range": "0.48 eV, 46% of their mean size (0.35 eV without RPBE)", "signs": "agree"}, "in_rev-vdW-DF2": {"bonded": "O to 2 Al", "bonds_to_the_slab_Å": {"O1–Al(s)": [1.78, 1.78]}, "bader_charge_e": -1.61, "work_function_eV": {"clean": 3.36, "with_it": 3.83}, "largest_move_of_a_slab_atom_Å": 0.22, "wavenumbers_cm-1": "86 503 524", "structure_Å": "O1 0.00 0.00 1.32; Al(s) -1.12 0.77 0.17; Al(s) 1.14 -0.74 0.17"}, "run_times": ["a search for a fragment's poses with the learned potential PET-MAD (85 atoms): 59 s on 16 vCPUs (AMD EPYC).", "relaxations with a learned potential, and not DFT (85 atoms): 2 s on one shared H100.", "rev-vdW-DF2 relaxation of a slab, 3 runs (84 to 85 atoms): 28 to 55 s each on 16 vCPUs (AMD EPYC).", "rev-vdW-DF2 single point on a slab, with a search for lower electronic states, 3 runs (84 to 85 atoms): 15 to 194 s each on 16 vCPUs (AMD EPYC).", "r²SCAN+rVV10 single point on a slab, with a search for lower electronic states, 2 runs (84 to 85 atoms): 112 to 132 s each on 16 vCPUs (AMD EPYC).", "optB88-vdW single point on a slab, with a search for lower electronic states, 2 runs (84 to 85 atoms): 25 to 40 s each on 16 vCPUs (AMD EPYC).", "RPBE single point on a slab, with a search for lower electronic states, 2 runs (84 to 85 atoms): 26 to 35 s each on 16 vCPUs (AMD EPYC).", "rev-vdW-DF2 force constants of an adsorbate by finite differences in the DFT code (85 atoms): 78 s on 16 vCPUs (AMD EPYC)."]}